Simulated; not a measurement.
{"formula": "Ni2Ge", "space_group": "Pnma", "property": "plasma frequency and Fermi velocity", "method": {"name": "r²SCAN", "program": "The DFT code and BoltzTraP2 26.3.1", "known_error": "In our tests on 28 metals, its plasma frequencies missed the measured ones by 13% in the median and were mostly too high, most of all in the magnets Fe and FeSn, at 1.7 and 2.6 times the measured."}, "notes": ["BoltzTraP2 interpolated the bands from 630 irreducible k-points. The sums over the Fermi surface are at 300 K, without spin–orbit coupling. The plasma frequency is Drude's, unscreened. All electrons are taken to have one mean free path λ, which isn't calculated. Correlations that make electrons heavier are left out."], "structure": {"cell": {"a": 5.092, "b": 3.789, "c": 7.189}, "sites": [["Ni", "4c", 0.0438, 0.25, 0.2073], ["Ni", "4c", 0.1712, 0.25, 0.5606], ["Ge", "4c", 0.2123, 0.25, 0.8867]], "relaxed_in": "r²SCAN", "starting_structure": "a calculated one from the Materials Project"}, "values": {"plasma_frequency_eV": 4.16, "rms_fermi_velocity_1e5_m_per_s": 3.78, "resistivity_times_mean_free_path_1e-16_ohm_m2": 12.2, "lowest_plasma_frequency_eV": 3.96, "highest_plasma_frequency_eV": 4.28, "resistivity_times_mean_free_path_along_best_axis_1e-16_ohm_m2": 11.2, "resistivity_times_mean_free_path_along_worst_axis_1e-16_ohm_m2": 13.9}, "ground_state": {"method": "r²SCAN", "program": "dft", "energy_above_hull_meV_per_atom": 3, "magnetic_order": "none"}, "notes_on_the_results": {"notes": ["The plasma frequency is 4.28 eV along b, 4.24 along a and 3.96 along c, with a root mean square of 4.16.", "The resistivity times λ is 11.2 × 10⁻¹⁶ Ω m² along a, 12.0 along b and 13.9 along c, with a harmonic mean of 12.2."]}, "run_times": {"this_property": ["r²SCAN single point with band energies, 5 runs (12 atoms, 320 k-points): from 17 s (bands at 105 k-points) to 47 s (bands at 630 k-points) on 16 vCPUs, summing to 2.4 min.", "BoltzTraP2, band interpolation and Boltzmann transport, 3 runs (12 atoms, 8 bands): from 5 s (105 irreducible k-points) to 6 s (630 irreducible k-points) on 4 vCPUs (AMD EPYC), summing to 16 s.", "Together these used 40 vCPU-minutes."]}}